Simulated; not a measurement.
{"formula": "In2O3", "space_group": "R-3c", "property": "point defect", "of": {"defect": "interstitial In"}, "method": {"name": "HSE06 supercell at one k-point, with the atoms held where r²SCAN left them after a search in PBEsol, and corrected for its size", "program": "VASP 6.6.1, with our DFT code for the band gap and the permittivities, and pydefect 0.10.1 for the correction", "known_error": "This sort of defect wasn't checked systematically, but donors' levels deeper than 0.1 eV were 0.3 eV from measured ones on average, and anion vacancies' 0.5 eV."}, "notes": ["Charges from +3 to +1 were calculated, in a supercell of 60 atoms whose images lie 9.7 Å apart. There, at one mean-value k-point, away from Γ, VASP relaxed seven defect structures with PBEsol, and then, with r²SCAN, the best at each charge that the defect held. A relaxation stops, often at its first step in the second functional, once it is predicted to gain under 4 meV more in the first or 8 meV in the second, and that gain is counted. One that runs out of steps may have up to 50 meV left. The size correction (after Kumagai and Oba) uses a static permittivity of 11.1 to 14.0 by axis.", "Only the nearest neighbours are listed, so longer bonds may be left out.", "The remaining notes are on the crystal's structure and ground state.", "The measured crystal that matches it was made under high pressure, and may be only metastable at normal pressure.", "A real form can lie above another if it is made at high pressure or temperature. DFT can also misrank two forms, as r²SCAN puts rutile above anatase, and hcp Co above bcc.", "The gap of an oxide of Zn, Cd, In or tetravalent Sn in r²SCAN is often half the real one."], "caution": "Some of these results are doubtful; see the notes after them.", "structure": {"cell": {"a": 5.508, "c": 14.561}, "sites": [["In", "12c", 0, 0, 0.143], ["O", "18e", 0.2966, 0, 0.25]], "relaxed_in": "r²SCAN", "starting_structure": "a measured one from the Crystallography Open Database"}, "values": {"host_band_gap_eV": 2.74, "stable_charges": [3, 2, 1, 0], "further_charges_may_be_stable": true, "transition_levels": [{"charges": "+3/+2", "above_valence_band_eV": 2.57, "below_conduction_band_eV": 0.17, "kind": "shallow donor"}, {"charges": "+2/+1", "above_valence_band_eV": 2.66, "below_conduction_band_eV": 0.07, "kind": "shallow donor"}, {"charges": "+1/0", "above_valence_band_eV": 2.72, "below_conduction_band_eV": 0.02, "kind": "shallow donor"}]}, "ground_state": {"method": "r²SCAN", "program": "our DFT code", "energy_above_hull_meV_per_atom": 21, "magnetic_order": "none"}, "notes_on_the_results": {"notes": ["VASP then ran HSE06 on two of the defect's structures and on the perfect cell, with the atoms held. Those are the states that were stable in r²SCAN or might become so, and the hybrid hasn't tested any other charge. The valence-band top is the perfect cell's highest level, moved by r²SCAN's step from its k-point to the true top, and the gap of 2.7 eV is HSE06's by our DFT code.", "As the Fermi level rises through the gap, the defect's charge goes from +3 to +2, then +1, then 0. (+3/+2) is shallow: no deeper state of its electron was found, and a hydrogen-like model with a calculated band mass of 0.2 free-electron masses binds it by roughly 0.17 eV. (+2/+1) is shallow: no deeper state of its electron was found, and a hydrogen-like model with a calculated band mass of 0.2 free-electron masses binds it by roughly 0.074 eV. (+1/0) is shallow: no supercell had that charge, and a hydrogen-like model with a calculated band mass of 0.2 free-electron masses binds it by roughly 0.018 eV. No negative state was found to be stable in the gap.", "Counting from the valence-band top, the study from r²SCAN's energies, in the same gap, has (+3/+2) shallow, about 0.17 eV from the conduction-band bottom by a hydrogen-like model; (+2/+1) shallow, about 0.074 eV from the conduction-band bottom by a hydrogen-like model; (+1/0) shallow, about 0.018 eV from the conduction-band bottom by a hydrogen-like model.", "At a charge of +3, it has 6 O at 2.17 Å and 2 In at 2.61 Å.", "In HSE06 some of the charge is in a band at a charge of +2, so that state is left out.", "No run was made at a charge of 0, so a deeper state there isn't ruled out. No run was made at a negative charge, since the search stops where PBEsol shows no level of the defect's own for more electrons, so such a state isn't ruled out.", "These further numbers aren't settled. A state at a charge of +2 isn't counted, since some of the charge is in a band. If it is counted, then by HSE06's own states, at +3 and +2, (+3/+2) lies 0.35 eV inside the conduction band. The energy of so spread an electron depends on the cell. At its one k-point, the perfect crystal's lowest empty level lies 1.41 eV above the conduction-band bottom, and the electron gains up to 0.17 eV by exchange with itself.", "A shallow level's depth isn't the hybrid's own, since the model takes its mass and permittivity from the study in r²SCAN. HSE06 often makes so wide a gap too narrow, by a few tenths of an eV or, in the widest, by over 2 eV, so levels may lie further from one edge or both than is given, and one just inside the true gap may be missed.", "The remaining notes are on the crystal's structure and ground state.", "The crystal lies 21 meV per atom above another structure of this formula, a measured one (COD 2310009) in space group Ia-3."]}, "run_times": {"this_property": ["Our DFT code, r²SCAN single point (10 atoms, 4×4×4 k-mesh): 6 s on 4 vCPUs (Intel Xeon Platinum 8488C).", "Our DFT code, HSE06 single point with band energies, 2 runs (10 atoms, 4×4×4 k-mesh, bands at 1 k-point): 9 to 13 s each on 16 vCPUs (AMD EPYC).", "Our DFT code, r²SCAN single point with band energies (10 atoms, 196 k-points, bands at 4 k-points): 11 s on 4 vCPUs (Intel Xeon).", "Our DFT code, r²SCAN DFPT Γ-point phonons, permittivity and Born charges with their ground state (10 atoms, 5×5×5 k-mesh, further k-points of its own for the field's response): 52 s on 4 vCPUs (Intel Xeon 6975P-C).", "pydefect, finite-size charge corrections, 12 runs: 2 to 3 s each on 4 vCPUs, summing to 28 s.", "Its runs, timed or not, include those on the perfect crystal, and the semilocal search for the defect's structures."]}}